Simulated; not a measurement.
{"material": "amorphous SiO₂/largely crystalline HfO₂ with an oxide layer of 75% Gd and 25% Ra", "family": "dipole layers between amorphous silica and largely crystalline hafnia", "design": {"dopant": "Gd", "codopant": "Ra", "share": 25}, "added_cations_1e14_per_cm2": {"Gd": 5.44, "Ra": 1.81}, "method": "Learned potentials made this structure. NEP89 quenched the two films, and PET-MAD relaxed them, and then, with every mass set to 25 u, melted the middle of the stack at 5000 K, held it at 3200 K for 4.5 ps, cooled it to 1400 K in 9 ps and then to 100 K, and relaxed it. r²SCAN in VASP at 420 eV (PAW, Γ point, dipole correction) then relaxed it for up to 12 steps, towards 0.12 eV/Å. Atoms tagged 0 stayed where the potentials put them, and those tagged 2 moved as one body. A threshold shift is the vacuum step of a blank, which is the same stack with a layer of HfO₂, less this stack's. The learned potential is poor for open 4f shells, so it melted Y in place of Gd, and only the DFT relaxation tells the two apart. There Gd is trivalent, with its 4f electrons held in the core, so their levels are left out of the gap. Our DFT code has no PAW file of Eu, Gd or Yb with 4f in the core, so VASP calculated these cells. The undoped ones are our DFT code's.", "check_against_measurements": "This method missed its check: for six elements, differences between mean shifts were 0.32 V off, where 0.25 was allowed and predicting no change gives 0.44. That supports a large change's direction, and not its size. The other quantities are unchecked. Measured with Gd alone, in other stacks: about −0.35 V from a cap of unknown dose, though +0.11 V without the gate's silicon overlayer (Caraveo-Frescas et al., Applied Physics Letters, 2012). No measured shift was compared for Ra.", "limits": "There is no silicon channel, gate metal or fixed charge, and the layer was put at the interface by hand. The potentials have no explicit long-range electrostatics. PET-MAD's energies favour large dipoles more than r²SCAN's do, so it probably exaggerates differences between layers. The slab's free faces can set its gap. The melt's height is fixed by an assumed volume for each oxide, which the added thickness mostly repeats.", "note": "This is one small glass. Its step scatters from glass to glass by 0.6 to 1.2 V, depending on the layer, so only the mean of many is a prediction. A state's shares are of its weight inside VASP's PAW spheres, and another division would give other shares.", "zero_of_the_shifts": "The blank only adds HfO₂ to HfO₂, which should shift nothing, yet its vacuum step lies 0.26 ± 0.05 V from that of the stack with no layer, for an unknown cause. So the zero of these shifts is unsure by about that much, and those from the blank were mostly more negative than the measured ones.", "threshold_shift_of_all_cells_V": {"mean": -0.665, "standard_error": 0.073, "cells": 128, "mean_from_the_stack_with_no_layer": -0.4}, "r2SCAN": {"vacuum_step_hafnia_less_silica_eV": -1.102, "slab_gap_eV": 3.669, "highest_filled_state_shares": {"O": 0.94, "Si": 0.01, "Hf": 0.02, "Gd": 0.03, "Ra": 0.0}, "lowest_empty_state_shares": {"O": 0.16, "Si": 0.0, "Hf": 0.83, "Gd": 0.0, "Ra": 0.0}, "threshold_shift_V": -0.263, "largest_force_left_eV_per_angstrom": 0.196, "dopants": {"Gd": {"effective_coordination_number": 4.75, "oxygen_bond_angstrom": 2.239, "share_of_its_oxygens_on_Si": 0.45, "share_of_its_oxygens_on_Hf": 0.45}, "Ra": {"effective_coordination_number": 7.78, "oxygen_bond_angstrom": 2.901, "share_of_its_oxygens_on_Si": 0.38, "share_of_its_oxygens_on_Hf": 0.75}}, "Si_O_Si_bridges": 41, "oxygens_on_one_Si": 14, "O_O_bonds": 0}, "structure_from_the_learned_potentials": {"cell_angstrom": [10.5, 10.5, 29.0], "elements": "O O O O O Si Si O Si Si Si Si O O O O O O Si O O O Si O Si Si O Si Si O O O O O O Si O O O O Si O O O O Si Si Si O O O Si Si Si O O O O O O O Si O O O Si O O Si Si O O Hf O O O Hf Hf O O O O Hf O O Hf O O Hf O Hf O O O Hf O O O O O Hf Hf O O O O O O O Hf O O O O O O O Hf Hf Hf Hf O O O O O Hf O O Hf Hf O O Hf Hf O O Hf Hf O Hf Hf O O Gd O Gd O Gd O O O O Ra Gd Ra Gd O O O O Gd O", "tags": "0001110111010010110000111011001110100011000101001010110000100111100011111221121121211121112222111222211222222112111211222111222222121121121112211111111111111111111", "positions_angstrom": [[0.65, 7.372, 8.494], [7.923, 1.244, 8.723], [8.606, 9.774, 5.71], [0.503, 2.014, 14.855], [3.422, 9.459, 9.954], [7.35, 7.333, 9.747], [7.054, 9.508, 6.152], [7.3, 6.196, 10.93], [8.18, 2.848, 9.118], [6.377, 4.773, 10.984], [3.577, 5.791, 7.084], [7.782, 9.453, 18.575], [9.646, 9.429, 8.017], [1.666, 3.479, 5.158], [8.85, 8.052, 10.073], [0.365, 2.667, 7.256], [9.718, 8.965, 14.043], [2.644, 6.278, 11.057], [6.63, 6.561, 6.888], [2.725, 1.775, 6.779], [2.504, 6.864, 6.485], [7.392, 6.573, 8.332], [2.426, 2.643, 11.55], [2.355, 1.06, 11.099], [5.17, 8.753, 13.548], [6.426, 0.661, 8.46], [5.62, 0.341, 9.832], [9.793, 2.724, 11.64], [10.016, 9.482, 6.449], [9.395, 3.806, 5.385], [9.53, 2.804, 10.017], [0.266, 6.734, 12.277], [5.116, 9.267, 12.006], [0.58, 0.2, 6.266], [6.83, 6.736, 20.343], [1.262, 1.297, 7.269], [8.175, 3.65, 7.698], [7.003, 2.709, 5.458], [7.037, 3.595, 10.055], [4.932, 5.186, 10.329], [0.353, 3.848, 6.109], [1.536, 0.612, 8.697], [5.041, 6.431, 7.176], [2.822, 3.619, 10.308], [3.737, 4.37, 6.339], [1.858, 6.739, 12.45], [5.783, 1.675, 5.768], [3.136, 2.977, 5.774], [5.746, 5.288, 15.983], [4.432, 2.27, 5.041], [5.217, 5.308, 18.841], [7.929, 3.869, 6.111], [3.308, 5.155, 10.07], [2.041, 10.364, 10.039], [6.676, 9.743, 7.725], [6.801, 7.912, 5.983], [5.627, 1.62, 7.402], [6.175, 0.134, 5.326], [9.014, 3.892, 12.377], [0.434, 5.36, 6.726], [0.163, 8.031, 6.032], [10.254, 8.535, 9.232], [0.746, 9.327, 10.277], [6.213, 4.464, 12.564], [2.346, 5.673, 13.559], [0.928, 6.899, 6.939], [2.892, 5.455, 8.516], [7.207, 5.324, 6.001], [5.004, 9.44, 10.413], [2.449, 9.239, 14.322], [0.885, 3.057, 11.967], [9.97, 4.395, 15.326], [0.543, 9.639, 19.95], [1.459, 0.06, 21.946], [10.203, 8.166, 23.957], [7.204, 3.927, 19.873], [4.962, 7.318, 19.574], [3.206, 1.477, 22.43], [6.573, 9.127, 14.254], [5.393, 2.877, 18.082], [6.707, 0.107, 23.901], [8.116, 6.609, 14.44], [10.204, 6.725, 22.433], [8.026, 5.837, 17.855], [1.628, 0.228, 18.779], [4.937, 3.511, 19.899], [4.954, 7.84, 22.143], [10.141, 6.58, 20.286], [8.375, 5.621, 19.819], [4.278, 7.536, 17.658], [4.955, 9.313, 23.531], [8.466, 5.312, 21.947], [3.205, 0.108, 23.903], [8.452, 7.838, 22.145], [9.679, 2.613, 16.281], [2.133, 8.775, 15.896], [6.4, 1.581, 20.348], [6.701, 8.166, 23.959], [4.955, 2.591, 22.139], [6.707, 5.356, 23.902], [4.956, 4.063, 23.53], [8.3, 2.061, 19.643], [4.316, 0.069, 17.765], [10.208, 5.357, 23.907], [3.206, 5.358, 23.904], [3.206, 8.168, 23.957], [8.466, 0.06, 21.947], [1.458, 5.31, 21.947], [10.208, 0.106, 23.904], [6.824, 4.223, 17.435], [0.787, 2.508, 17.506], [8.456, 2.589, 22.144], [1.376, 8.201, 18.894], [0.238, 4.003, 19.781], [1.578, 5.803, 17.724], [1.455, 7.838, 22.146], [3.529, 1.696, 20.242], [2.887, 9.122, 17.821], [3.204, 6.728, 22.432], [6.703, 6.727, 22.433], [1.456, 9.313, 23.532], [3.267, 4.054, 15.494], [8.585, 3.082, 18.009], [7.61, 8.701, 17.149], [4.96, 0.064, 21.946], [10.207, 2.916, 23.954], [8.456, 9.312, 23.532], [6.704, 2.917, 23.956], [1.458, 2.588, 22.143], [1.458, 4.062, 23.532], [10.12, 0.414, 13.988], [3.208, 2.916, 23.956], [2.923, 3.979, 19.295], [1.413, 5.672, 19.683], [6.705, 1.479, 22.431], [2.374, 8.154, 13.086], [7.473, 3.232, 15.773], [8.459, 4.062, 23.531], [1.432, 2.422, 19.287], [10.198, 1.338, 20.244], [4.908, 0.18, 19.673], [10.207, 1.475, 22.43], [4.957, 5.313, 21.945], [3.23, 6.536, 20.335], [4.422, 4.946, 13.883], [3.264, 3.064, 12.849], [1.466, 3.774, 14.282], [6.382, 9.159, 19.427], [8.937, 7.652, 12.685], [9.235, 9.149, 19.255], [9.501, 1.255, 12.274], [1.565, 10.462, 13.879], [7.775, 0.581, 18.375], [6.234, 0.802, 15.894], [3.575, 5.136, 17.283], [10.237, 7.232, 16.395], [8.027, 4.496, 14.098], [6.022, 8.256, 9.872], [5.019, 7.165, 13.901], [3.789, 9.053, 19.815], [4.052, 9.634, 14.37], [6.54, 7.37, 15.744], [8.873, 0.891, 15.525]]}, "structure_after_r2SCAN": {"cell_angstrom": [10.5, 10.5, 29.0], "elements": "O O O O O Si Si O Si Si Si Si O O O O O O Si O O O Si O Si Si O Si Si O O O O O O Si O O O O Si O O O O Si Si Si O O O Si Si Si O O O O O O O Si O O O Si O O Si Si O O Hf O O O Hf Hf O O O O Hf O O Hf O O Hf O Hf O O O Hf O O O O O Hf Hf O O O O O O O Hf O O O O O O O Hf Hf Hf Hf O O O O O Hf O O Hf Hf O O Hf Hf O O Hf Hf O Hf Hf O O Gd O Gd O Gd O O O O Ra Gd Ra Gd O O O O Gd O", "tags": "0001110111010010110000111011001110100011000101001010110000100111100011111221121121211121112222111222211222222112111211222111222222121121121112211111111111111111111", "positions_angstrom": [[0.65, 7.372, 8.494], [7.923, 1.244, 8.723], [8.606, 9.774, 5.71], [0.477, 1.828, 14.811], [3.43, 9.339, 9.688], [7.363, 7.3, 9.751], [7.054, 9.508, 6.152], [7.266, 6.132, 10.9], [8.188, 2.835, 9.101], [6.339, 4.716, 10.924], [3.577, 5.791, 7.084], [7.7, 9.249, 18.317], [9.646, 9.429, 8.017], [1.666, 3.479, 5.158], [8.845, 8.019, 10.056], [0.365, 2.667, 7.256], [9.843, 8.807, 14.067], [2.551, 6.053, 11.054], [6.63, 6.561, 6.888], [2.725, 1.775, 6.779], [2.504, 6.864, 6.485], [7.392, 6.573, 8.332], [2.511, 2.474, 11.399], [2.533, 0.884, 11.022], [5.155, 8.488, 13.309], [6.426, 0.661, 8.46], [5.599, 0.314, 9.811], [9.859, 2.482, 11.564], [10.016, 9.482, 6.449], [9.395, 3.806, 5.385], [9.535, 2.761, 9.982], [0.146, 6.648, 12.2], [4.879, 9.175, 11.867], [0.58, 0.2, 6.266], [6.705, 6.417, 20.123], [1.262, 1.297, 7.269], [8.175, 3.65, 7.698], [7.003, 2.709, 5.458], [7.026, 3.559, 10.004], [4.896, 5.124, 10.283], [0.353, 3.848, 6.109], [1.536, 0.612, 8.697], [5.041, 6.431, 7.176], [2.858, 3.456, 10.14], [3.737, 4.37, 6.339], [1.735, 6.612, 12.396], [5.783, 1.675, 5.768], [3.136, 2.977, 5.774], [5.619, 4.985, 15.774], [4.432, 2.27, 5.041], [5.065, 4.984, 18.66], [7.929, 3.869, 6.111], [3.276, 5.03, 10.032], [2.083, 10.255, 9.951], [6.676, 9.743, 7.725], [6.801, 7.912, 5.983], [5.627, 1.62, 7.402], [6.175, 0.134, 5.326], [9.167, 3.574, 12.487], [0.434, 5.36, 6.726], [0.163, 8.031, 6.032], [10.24, 8.516, 9.235], [0.77, 9.284, 10.249], [6.204, 4.304, 12.467], [2.21, 5.586, 13.549], [0.928, 6.899, 6.939], [2.892, 5.455, 8.516], [7.207, 5.324, 6.001], [4.96, 9.381, 10.29], [2.481, 9.048, 14.207], [0.958, 2.82, 11.803], [9.843, 4.158, 15.295], [0.436, 9.306, 19.712], [1.335, -0.293, 21.698], [10.08, 7.812, 23.708], [7.008, 3.64, 19.71], [4.835, 6.982, 19.373], [3.083, 1.124, 22.181], [6.662, 8.787, 13.821], [5.26, 2.566, 17.898], [6.584, -0.246, 23.652], [8.064, 6.415, 14.434], [10.081, 6.372, 22.184], [7.759, 5.626, 17.659], [1.556, -0.086, 18.612], [4.809, 3.193, 19.708], [4.831, 7.487, 21.894], [10.002, 6.228, 20.048], [8.233, 5.287, 19.569], [4.202, 7.23, 17.452], [4.832, 8.96, 23.283], [8.343, 4.959, 21.698], [3.082, -0.245, 23.654], [8.329, 7.485, 21.896], [9.55, 2.362, 16.161], [2.101, 8.53, 15.733], [6.312, 1.26, 20.12], [6.578, 7.813, 23.71], [4.832, 2.238, 21.891], [6.583, 5.003, 23.653], [4.832, 3.71, 23.281], [8.214, 1.831, 19.455], [4.241, -0.246, 17.556], [10.085, 5.004, 23.658], [3.082, 5.005, 23.656], [3.083, 7.815, 23.708], [8.343, -0.293, 21.698], [1.334, 4.957, 21.699], [10.084, -0.247, 23.656], [6.644, 3.941, 17.266], [0.596, 2.14, 17.425], [8.332, 2.236, 21.896], [1.285, 7.912, 18.664], [0.097, 3.623, 19.656], [1.378, 5.451, 17.57], [1.331, 7.485, 21.897], [3.418, 1.353, 20.032], [2.817, 8.833, 17.637], [3.08, 6.375, 22.183], [6.58, 6.374, 22.184], [1.332, 8.96, 23.283], [3.063, 3.771, 15.308], [8.488, 2.98, 17.907], [7.463, 8.581, 16.864], [4.837, -0.289, 21.698], [10.084, 2.563, 23.705], [8.332, 8.959, 23.283], [6.58, 2.564, 23.707], [1.335, 2.236, 21.894], [1.334, 3.709, 23.283], [10.217, 0.241, 13.888], [3.084, 2.563, 23.707], [2.77, 3.642, 19.131], [1.27, 5.272, 19.498], [6.581, 1.126, 22.182], [2.335, 8.033, 12.926], [7.362, 2.94, 15.67], [8.335, 3.709, 23.282], [1.319, 2.057, 19.148], [10.073, 0.991, 20.04], [4.832, -0.135, 19.442], [10.083, 1.122, 22.181], [4.833, 4.96, 21.697], [3.093, 6.211, 20.102], [4.295, 4.72, 13.754], [3.336, 2.951, 12.671], [1.221, 3.659, 14.089], [6.336, 8.922, 19.2], [8.766, 7.627, 12.769], [9.158, 8.844, 18.931], [9.616, 0.967, 12.092], [1.696, 10.362, 13.809], [7.765, 0.385, 18.156], [6.152, 0.51, 15.628], [3.38, 4.814, 17.112], [10.095, 7.079, 16.359], [7.927, 4.286, 14.045], [6.055, 8.237, 9.849], [4.97, 6.91, 13.636], [3.724, 8.733, 19.599], [4.131, 9.303, 14.322], [6.363, 7.114, 15.633], [8.812, 0.703, 15.264]]}, "run_times": ["melt and quench of 2 cells with the learned potential PET-MAD, 64 runs (163 atoms): 2,218 to 5,334 s each on 4 vCPUs (AMD EPYC, Intel Xeon).", "r²SCAN relaxation in VASP, 128 runs (163 atoms): 1,166 to 4,806 s each on 16 vCPUs (AMD EPYC, Intel Xeon).", "HSE06 single point in VASP, 4 runs (163 atoms): 1,309 to 2,585 s each on 16 vCPUs (AMD EPYC, Intel Xeon)."]}